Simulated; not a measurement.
{"formula": "Zr5CoSb3", "space_group": "P6_3/mcm", "property": "Bader charges", "method": {"name": "r²SCAN, with Bader's analysis of the density", "program": "our DFT code", "known_error": "In our tests on over 100 crystals, our DFT code's and VASP's mean charges of an element differed by 0.01 e in the median, and by about 0.3 e at most, in perchlorates, where our DFT code's match a calculation with all the electrons."}, "notes": ["Sites are numbered by element in the order of the structure's list, and are given only where an element's atoms differ by 0.05 e or more.", "A Bader charge is not an oxidation state: in a salt it's usually smaller, and in an alloy it also counts how the atoms share the space.", "Our own script averages the atoms' charges, and gives any maximum of the density on a bond between two like atoms of a non-metal or metalloid to those atoms.", "Electrons between the atoms, as in an electride, count as an atom's unless the density has a maximum there.", "The values leave out spin–orbit coupling.", "The remaining notes are on the crystal's structure and ground state.", "r²SCAN puts the magnetic metals Cr, Fe and Co too low in energy beside many of their compounds, so one that has been made can seem unstable, most of all where that element is among its competing phases.", "r²SCAN can give a metal moments that are too large, or that the real one lacks, and can choose the wrong order."], "structure": {"cell": {"a": 8.632, "c": 5.774}, "sites": [["Zr", "4d", "1/3", "2/3", 0], ["Zr", "6g", 0.2537, 0, 0.25], ["Co", "2b", 0, 0, 0], ["Sb", "6g", 0.6097, 0, 0.25]], "relaxed_in": "r²SCAN", "starting_structure": "a calculated one from the Materials Project"}, "values": {"mean_charges_e": {"Zr": 1.19, "Co": -1.33, "Sb": -1.55}, "charges_of_unlike_sites_e": {"Zr1": 0.98, "Zr2": 1.34}, "mean_basin_volumes_Å3": {"Zr": 16.1, "Co": 18.4, "Sb": 29.2}}, "ground_state": {"method": "r²SCAN", "program": "our DFT code", "energy_above_hull_meV_per_atom": 17, "magnetic_order": "antiferromagnetic"}, "run_times": {"this_property": ["Our DFT code, r²SCAN single point with Bader charges (18 atoms, 324 k-points, spin-polarised): 97 s on 16 vCPUs (AMD EPYC)."]}}